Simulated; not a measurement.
{"formula": "ZnO", "space_group": "P6_3mc", "property": "an insulator's band gap by Slater's half-occupation idea, a semilocal stand-in for GW", "method": {"name": "the DFT-1/2 method, starting from the crystal as relaxed in r²SCAN", "program": "VASP 6.6.1; Quantum ESPRESSO 7.5 for the free atoms' tabulated potentials", "run_in": "PBEsol-1/2", "in_general": "Ferreira, Marques and Teles's method (2008) adds to PBEsol the change in an atom's potential on losing half an electron, cut off to give the widest gap. It is self-consistent, without spin–orbit coupling. Against Tran and Blaha's measured gaps (2017), ours average 0.3 eV too wide for 32 semiconductors (at worst 1.0), and too narrow for five wide-gap oxides (0.5), seven wide-gap halides (1.0), and copper(I) oxide and halides (0.9). Quantum ESPRESSO's atomic code gives that change in the potential, and VASP the levels. Our own scripts trim the change, add it to the PAW data, choose the shells and radii, and find the band edges.", "caveats": ["Its base functional and its rule for d shells were kept here partly because the alternatives overshot measured gaps further, and this crystal may have been among those compared."]}, "values": {"band_gap_in_PBEsol-1/2_in_eV": 3.4, "excess_of_the_least_direct_gap_over_the_band_gap_in_PBEsol-1/2_in_eV": 0}, "structure": {"cell": {"a": 3.236, "c": 5.21}, "sites": [["Zn", "2b", "1/3", "2/3", 0], ["O", "2b", "1/3", "2/3", 0.3798]], "relaxed_in": "r²SCAN", "starting_structure": "a measured one from the Crystallography Open Database"}, "notes_on_the_results": {"notes": ["Band gap in PBEsol-1/2, by VASP, on the structure that r²SCAN gave: 3.40 eV, direct, at Γ.", "In plain PBEsol, the valence top's projection on the atoms' orbitals is 66% O p and 32% Zn d. Half an electron was taken from each of O 2p and Zn 3d.", "The radii were scanned on a coarser k-mesh, where plain PBEsol gives a gap of 0.70 eV. With O 2p's potential cut off at 1.25, 1.46 and 1.71 Å, the gap is 3.20, 3.40 and 3.20 eV, against 1.32 without it, so 1.46 Å was taken. With Zn 3d's potential cut off at 0.75, 0.88 and 1.03 Å, the gap is 3.34, 3.40 and 3.34 eV, against 2.18 without it, so 0.88 Å was taken.", "With the correction, the projection is 68% O p and 30% Zn d at the valence top, and 64% Zn s and 36% O s at the conduction bottom. Only 52% of the bottom projects on the atoms' orbitals, so much of it lies outside their spheres, which those shares don't show.", "Band gap in r²SCAN itself, by our DFT code in the ground state: 1.24 eV, direct, at Γ."]}, "run_times": {"this_calculation": ["VASP, PBEsol-1/2 ground state and band-edge search, with the coarser runs that choose the correction (4 atoms, 245 k-points): 63 s on 16 vCPUs (AMD EPYC)."]}}